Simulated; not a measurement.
{"formula": "YbCl2", "space_group": "Pbca", "property": "relaxed structure and ground state", "method": {"name": "revPBE+D3", "program": "dft", "in_general": "The crystal is relaxed with density functional theory in a plane-wave PAW code, using revPBE+D3, with spin. That is revPBE, a GGA functional, with the D3(BJ) correction for dispersion forces. DFT starts from a learned potential's guess (PET-MAD or PET-OMat) where that lies near the starting structure, and from the starting structure too where the guess goes far. A few collinear magnetic orders are tried wherever a moment survives, and the relaxation keeps the starting symmetry unless such an order lowers it. All this is at 0 K, for perfectly ordered crystals, without zero-point energy, spin–orbit coupling or a Hubbard U."}, "notes": ["Yb's 4f electrons are in the valence. Functionals often place such levels poorly, and we haven't tested revPBE+D3 on them."], "values": {"volume_Å3_per_atom": 24.49, "density_g_per_cm3": 5.51, "formation_energy_eV_per_atom": -2.436, "band_gap_eV": 1.17, "least_direct_gap_eV": 1.17, "magnetic_order": "none"}, "structure": {"cell": {"a": 6.617, "b": 12.842, "c": 6.919}, "sites": [["Yb", "8c", 0.2263, 0.1111, 0.048], ["Cl", "8c", 0.0046, 0.0338, 0.7325], ["Cl", "8c", 0.1623, 0.7018, 0.3933]], "relaxed_in": "revPBE+D3", "starting_structure": "a calculated one from the Materials Project", "before_relaxation": {"space_group": "Pbca", "cell": {"a": 6.635, "b": 13.047, "c": 6.851}, "sites": [["Yb", "8c", 0.2323, 0.1123, 0.0446], ["Cl", "8c", 0.0001, 0.0276, 0.7378], ["Cl", "8c", 0.1372, 0.7086, 0.379]]}}, "notes_on_the_results": {"notes": ["Relaxed YbCl₂: space group Pbca, 24 atoms in the primitive cell, 24.49 Å³ per atom, 5.51 g/cm³", "Neighbours: Yb has 7 Cl at 2.73 to 2.87 Å. Cl1 has 4 Yb (1 at 2.81, 2 at 2.85 and 1 at 2.87 Å). Cl2 has 3 Yb (1 at 2.73, 1 at 2.76 and 1 at 2.85 Å).", "DFT ends in this structure both from the starting structure and from a learned potential's guess.", "Formation energy: −2.436 eV per atom, from fcc Yb (space group Fm-3m) and Cl₂ molecules.", "Magnetism: no moments survive from a start with parallel spins.", "Band gap (revPBE+D3): 1.17 eV, direct, at Γ. The valence bands are as high at the zone-boundary point k = (0.5, 0, 0), to within 0.01 eV. Here k is in the reciprocal axes of the conventional cell."]}, "run_times": {"this_calculation": ["revPBE+D3 single point, 3 runs (24 atoms): from 21 s (64 k-points) to 39 s (18 k-points, spin-polarised) on 4 vCPUs (AMD EPYC), summing to 95 s.", "revPBE+D3 relaxation (24 atoms, 36 k-points, 7 steps): 75 s on 16 vCPUs (Intel Xeon).", "revPBE+D3 relaxation (24 atoms, 18 k-points, 5 steps): 70 s on 4 vCPUs (AMD EPYC).", "revPBE+D3 single point with band energies (24 atoms, 18 k-points, bands at 48 k-points): 39 s on 16 vCPUs (Intel Xeon).", "revPBE+D3 single point with band energies (24 atoms, 18 k-points, bands at 22 k-points): 26 s on 4 vCPUs (AMD EPYC).", "s-dftd3, D3 dispersion energies at several volumes (24 atoms): 1 s on 4 vCPUs (AMD EPYC).", "Together these used 43 vCPU-minutes."]}}